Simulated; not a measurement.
{"formula": "Bi5Fe2O12", "space_group": "C2/m", "property": "effective masses", "method": {"name": "r²SCAN+U without spin–orbit coupling or phonons, as the bare bands' conductivity masses, averaged over each edge's carriers at 300 K", "program": "The DFT code and BoltzTraP2 26.3.1", "known_error": "We have no test on magnets or on bands as narrow as its electrons', whose masses depend strongly on the functional and the U, and whose real carriers often hop as small polarons."}, "notes": ["A carrier's mass is the harmonic mean over directions.", "The distance to the next band is the least at one k-point, among the states within 0.1 eV of the edge.", "Spin–orbit coupling on its heavy atoms can change the masses markedly.", "The moments are held in their order, which a real crystal may have lost at 300 K. Another order, even of nearly the same energy, can halve or double a heavy mass.", "The magnetic cell is 4 times as large as the crystal's primitive cell. That folds the bands, so the next band can be the same one, brought from another wavevector.", "These masses can depend strongly on the U, and with the same U two codes differed by a quarter in one of our tests. Real carriers in such a crystal may hop as small polarons, which are left out.", "The remaining notes are on the crystal's structure and ground state.", "The ground state's band edges weren't searched for again with spin–orbit coupling, so its gap with that may be too wide. The ground state's two gaps alone don't show whether spin–orbit coupling has inverted the bands.", "In our tests on oxides, the gap in r²SCAN with a U missed measured ones by 0.5 eV on average, and was about as often too wide as too narrow.", "r²SCAN+U can choose the wrong magnetic order, or give one to a crystal that really has none."], "caution": "Some of these results are doubtful; see the notes after them.", "values": {"electron_mass_mₑ": 4.1, "electron_masses_by_direction_mₑ": {"at 2° from a": 2.4, "along b": 3.6, "at 2° from the normal to the ab plane": 32}, "electron_density_of_states_mass_mₑ": 4.5, "effective_density_of_conduction_states_at_300_K_per_cm3": 2.4e+20, "distance_to_the_next_conduction_band_of_its_spin_eV": 0.04, "hole_mass_mₑ": 2.4, "hole_masses_by_direction_mₑ": {"along b": 1.4, "at 25° from the normal to the bc plane": 3.4, "at 25° from c": 4.7}, "hole_density_of_states_mass_mₑ": 2.4, "effective_density_of_valence_states_at_300_K_per_cm3": 9.3e+19, "distance_to_the_next_valence_band_of_its_spin_eV": 0.0}, "structure": {"cell": {"a": 12.532, "b": 6.088, "c": 7.127, "beta": 107.95}, "sites": [["Bi", "2a", 0, 0, 0], ["Bi", "4i", 0.3166, 0, 0.6623], ["Bi", "4i", 0.3124, 0, 0.1508], ["Fe", "4h", 0, 0.2348, 0.5], ["O", "4i", -0.0008, 0, 0.3053], ["O", "4i", 0.5007, 0, 0.6867], ["O", "8j", 0.1325, 0.235, 0.0721], ["O", "8j", 0.1665, 0.2698, 0.5896]], "relaxed_in": "r²SCAN+U (U = 2.5 eV on Fe)", "starting_structure": "a calculated one from the Alexandria database"}, "ground_state": {"method": "r²SCAN+U", "program": "dft", "energy_above_hull_meV_per_atom": 55, "magnetic_order": "antiferromagnetic"}, "notes_on_the_results": {"notes": ["The gap of these bands, 0.12 eV, is well under HSE06's, 0.62, but HSE06 can overstate the gaps of such compounds, so either may be the nearer.", "The real crystal may be a metal, without these band edges.", "The remaining notes are on the crystal's structure and ground state.", "In its magnetic order, a distortion shifts atoms by up to 0.06 Å, which is averaged out in the structure that is given."]}, "run_times": {"this_property": ["r²SCAN+U single point with band energies, 9 runs (76 atoms, 96 k-points, spin-polarised): from 3.5 min (bands at 1 k-point) to 17 min (bands at 160 k-points) on 32 vCPUs, summing to 85 min.", "BoltzTraP2, band interpolation and Boltzmann transport (76 atoms, 28 bands, 403 irreducible k-points): 6 s on 4 vCPUs (AMD EPYC).", "Together these used 45 vCPU-hours."]}}